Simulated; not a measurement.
{"material": "amorphous Si₆₀Al₄₀ oxynitride with 33% N", "family": "silicate glasses and oxynitrides", "design": {"base": "Si", "second": "Al", "second_percent": 40, "third": null, "third_percent": 0, "fourth": null, "fourth_percent": 0, "nitrogen": 33}, "nominal_atomic_percent": {"Al": 15.72, "N": 20.03, "O": 40.67, "Si": 23.58}, "method": "One cell of this glass, which learned potentials quenched from the melt and DFT then relaxed. One cell's values scatter about the glass's. Springs kept the hot anions from pairing. So fast a quench leaves more disorder than a real glass has, and the composition may really crystallise or unmix. VASP then calculated the cells in r²SCAN+rVV10 at one k-point, without spin. A cell counts as relaxed if no force is over 0.15 eV/Å. A learned potential proposes how the ions follow a strain or a field, and directions in which it slides are pinned. That can leave one cell's modulus a fifth too high. The moduli are Voigt's averages, an upper bound. Neighbours are counted within 1.32 times the cation's usual distance to its three nearest anions, and their means are over the cations. The mean bond length averages each kind of bond's median. The formation energy is from the elements' crystals and molecules, whose runs had their own cutoff and k-meshes, with no correction. The electrons' responses are plain r²SCAN's. The spectrum is of independent electrons on a finer mesh, with the empty bands raised by HSE06's shift. Tauc's line is fitted where α is 30,000 to 200,000 per cm, and no gap is given where it ends well below the cells' lowest transitions. The index is at 633 nm, from ε∞ in a finite field, with that spectrum's dispersion.", "check_against_measurements": {"summary": "Against measurements on dense films and bulk glasses of oxides and oxynitrides, this method's mean error, and its root-mean-square error in a change, were: density 1% low and 5% (45 cases); Young's modulus 18% low and 21% (29 cases); index 1% high and 3% (34 cases); dielectric constant κ 3% low and 37% (76 cases); Tauc gap 13% low and 23% (31 cases, and 1 with no value). Over amorphous materials of all sorts, they were 1% high and 2% for 50 bond lengths, and 1% high and 13% for 53 coordination numbers. No formation energy or thermal conductivity was compared.", "properties": {"density": {"bar": "met", "least_change_taken_as_resolved": "12%"}, "Young's modulus": {"bar": "missed, with an error in a change of 21% (23% among films), against a bar of 11% and 64% for predicting no change", "least_change_taken_as_resolved": "26%"}, "refractive index": {"bar": "missed, with an error in a change of 4.1% among films, against a bar of 3.5% and 19% for predicting no change", "least_change_taken_as_resolved": "7%"}, "dielectric constant κ": {"bar": "missed, with an error in a change of 37% (45% among films), against a bar of 15% and 90% for predicting no change", "least_change_taken_as_resolved": "45%"}, "Tauc gap": {"bar": "missed, with an error in a change of 23%, against a bar of 9% and 39% for predicting no change", "least_change_taken_as_resolved": "26%"}, "mean bond length": {"bar": "missed, with an error in a change of 2.7% among films, against a bar of 2% and 22% for predicting no change", "least_change_taken_as_resolved": "4%"}, "mean coordination number": {"bar": "missed, with an error in a change of 13% (15% among films), against a bar of 10% and 69% for predicting no change", "least_change_taken_as_resolved": "17%"}}}, "atoms_in_the_cell": {"Al": 16, "N": 20, "O": 40, "Si": 23}, "density_g_per_cm3": 2.729, "mean_coordination": 4.026, "mean_bond_length_angstrom": 1.734, "formation_energy_ev_per_atom": -2.342, "static_dielectric_constant": 6.898, "refractive_index": 1.711, "tauc_gap_ev": 5.407, "electronic_dielectric_constant": 2.872, "hse06_gap_between_levels_at_gamma_ev": 4.521, "failures": ["It gave no elastic constants. They came out unstable, which this method's noise can cause."], "structure_from_the_learned_potential": {"cubic_cell_side_angstrom": 10.668, "positions_angstrom": {"Al": [[5.539, 5.72, 9.59], [10.642, 5.603, 1.182], [5.794, 8.154, 5.61], [8.031, 3.058, 5.683], [7.798, 4.661, 2.642], [7.666, 3.853, 8.158], [5.075, 2.51, 6.354], [9.193, 8.255, 0.41], [6.943, 2.147, 3.438], [5.271, 8.139, 0.307], [7.538, 7.152, 8.599], [1.854, 9.813, 6.636], [1.398, 5.587, 8.941], [10.544, 7.691, 8.211], [9.887, 0.031, 7.762], [9.03, 0.226, 5.372]], "N": [[4.037, 3.959, 5.951], [2.022, 5.934, 5.355], [5.484, 7.178, 1.82], [3.155, 9.333, 7.858], [5.58, 9.897, 6.131], [9.069, 7.878, 9.231], [2.023, 0.679, 5.327], [1.197, 3.524, 6.454], [1.353, 9.722, 2.759], [8.341, 10.345, 6.956], [4.31, 2.012, 1.325], [6.994, 3.198, 1.611], [2.048, 8.842, 5.009], [4.235, 1.307, 7.399], [0.9, 5.182, 2.749], [9.035, 3.745, 7.0], [5.374, 10.028, 0.72], [6.483, 0.582, 2.583], [7.76, 8.681, 1.602], [5.882, 10.022, 8.642]], "O": [[1.646, 1.118, 7.824], [6.936, 7.971, 7.123], [10.32, 1.167, 6.356], [5.096, 5.117, 3.571], [7.931, 0.097, 0.14], [5.218, 4.292, 10.459], [5.384, 2.511, 4.419], [9.16, 4.501, 1.416], [7.88, 6.307, 2.83], [3.811, 10.663, 3.192], [6.604, 8.148, 4.12], [2.097, 9.105, 10.654], [3.973, 7.521, 9.89], [3.356, 7.22, 3.407], [9.482, 1.964, 0.932], [10.316, 7.272, 1.179], [2.773, 5.123, 7.993], [1.519, 7.403, 8.881], [9.935, 9.771, 4.453], [4.316, 7.298, 5.844], [10.308, 9.97, 0.65], [8.083, 1.519, 4.724], [2.996, 3.548, 3.531], [0.702, 5.094, 10.374], [5.998, 1.795, 10.049], [1.831, 3.236, 1.274], [8.142, 3.445, 9.773], [6.677, 2.932, 6.906], [1.805, 0.814, 0.827], [6.396, 7.223, 9.956], [3.715, 0.42, 9.734], [3.398, 5.33, 1.635], [6.832, 5.439, 8.368], [0.305, 9.282, 7.42], [10.144, 5.123, 5.104], [2.771, 2.64, 9.668], [7.668, 3.762, 4.103], [0.052, 7.338, 4.004], [0.066, 5.845, 7.638], [9.963, 0.845, 9.245]], "Si": [[4.573, 10.254, 7.439], [2.976, 7.313, 4.983], [4.352, 6.239, 2.582], [9.461, 0.618, 0.041], [2.264, 4.354, 2.317], [0.477, 8.857, 3.972], [2.742, 8.428, 9.287], [8.492, 3.23, 0.627], [2.443, 10.349, 4.007], [4.371, 3.846, 4.31], [4.856, 0.525, 2.08], [0.646, 5.847, 4.252], [6.956, 7.583, 2.661], [1.187, 1.797, 6.324], [10.405, 4.543, 6.605], [2.716, 2.124, 0.572], [5.622, 2.915, 0.543], [5.353, 0.308, 9.9], [3.067, 1.454, 8.603], [7.066, 10.177, 1.405], [2.584, 4.648, 6.444], [6.889, 9.688, 7.27], [1.284, 9.982, 1.076]]}}, "structure_relaxed_by_dft": {"cubic_cell_side_angstrom": 10.673, "positions_angstrom": {"Al": [[5.547, 5.72, 9.582], [10.64, 5.615, 1.188], [5.804, 8.154, 5.617], [8.038, 3.053, 5.691], [7.806, 4.662, 2.655], [7.669, 3.842, 8.164], [5.075, 2.508, 6.36], [9.197, 8.259, 0.414], [6.944, 2.149, 3.454], [5.269, 8.14, 0.305], [7.544, 7.156, 8.6], [1.849, 9.824, 6.635], [1.4, 5.599, 8.951], [10.543, 7.695, 8.216], [9.897, 0.033, 7.761], [9.036, 0.222, 5.369]], "N": [[4.043, 3.968, 5.959], [2.026, 5.937, 5.356], [5.498, 7.174, 1.816], [3.151, 9.34, 7.857], [5.585, 9.897, 6.133], [9.072, 7.886, 9.244], [2.033, 0.675, 5.327], [1.203, 3.521, 6.459], [1.359, 9.71, 2.754], [8.346, 10.363, 6.958], [4.313, 2.016, 1.326], [6.998, 3.203, 1.61], [2.051, 8.843, 5.005], [4.227, 1.303, 7.399], [0.897, 5.185, 2.751], [9.04, 3.739, 7.014], [5.377, 10.03, 0.724], [6.488, 0.595, 2.582], [7.771, 8.692, 1.61], [5.888, 10.033, 8.642]], "O": [[1.644, 1.098, 7.826], [6.953, 7.972, 7.117], [10.332, 1.156, 6.345], [5.101, 5.123, 3.571], [7.926, 0.109, 0.14], [5.223, 4.297, 10.458], [5.383, 2.514, 4.424], [9.163, 4.51, 1.42], [7.893, 6.31, 2.832], [3.813, 10.661, 3.187], [6.604, 8.147, 4.12], [2.073, 9.114, 10.648], [3.963, 7.539, 9.897], [3.362, 7.226, 3.407], [9.49, 1.968, 0.939], [10.33, 7.292, 1.195], [2.774, 5.13, 8.002], [1.514, 7.411, 8.881], [9.94, 9.777, 4.44], [4.322, 7.301, 5.851], [10.301, 9.984, 0.659], [8.087, 1.514, 4.729], [2.999, 3.565, 3.533], [0.696, 5.105, 10.385], [5.993, 1.8, 10.05], [1.831, 3.238, 1.278], [8.149, 3.442, 9.78], [6.679, 2.928, 6.914], [1.806, 0.814, 0.839], [6.39, 7.232, 9.946], [3.721, 0.411, 9.739], [3.395, 5.342, 1.628], [6.844, 5.436, 8.372], [0.301, 9.282, 7.415], [10.155, 5.111, 5.11], [2.768, 2.633, 9.671], [7.672, 3.762, 4.112], [0.044, 7.337, 4.031], [0.067, 5.852, 7.64], [9.97, 0.841, 9.249]], "Si": [[4.575, 10.258, 7.438], [2.982, 7.316, 4.984], [4.358, 6.244, 2.576], [9.459, 0.624, 0.04], [2.262, 4.364, 2.313], [0.475, 8.853, 3.966], [2.736, 8.442, 9.285], [8.498, 3.235, 0.632], [2.442, 10.348, 4.004], [4.375, 3.856, 4.319], [4.862, 0.53, 2.082], [0.645, 5.843, 4.257], [6.966, 7.585, 2.661], [1.194, 1.793, 6.322], [10.407, 4.537, 6.615], [2.717, 2.124, 0.576], [5.625, 2.92, 0.541], [5.362, 0.303, 9.907], [3.066, 1.444, 8.607], [7.067, 10.186, 1.41], [2.588, 4.654, 6.45], [6.897, 9.699, 7.271], [1.274, 9.987, 1.076]]}}, "run_times": ["melt and quench on the learned potential PET-MAD-S 1.6 (with VASP's single points, to correct its pressure), 6 runs (99 to 102 atoms): 3,871 to 6,408 s each on 4 vCPUs (AMD EPYC, Intel Xeon).", "r²SCAN+rVV10 relaxation in VASP, 6 runs (99 to 102 atoms): 283 to 392 s each on 16 vCPUs (AMD EPYC, Intel Xeon).", "r²SCAN response to a field in VASP, 4 runs (99 to 102 atoms): 659 to 990 s each on 16 vCPUs (AMD EPYC).", "r²SCAN+rVV10 force constants in VASP, 4 runs (99 to 102 atoms): 364 to 575 s each on 16 vCPUs (AMD EPYC, Intel Xeon).", "r²SCAN+rVV10 elastic constants in VASP, 5 runs (99 to 102 atoms): 620 to 803 s each on 16 vCPUs (AMD EPYC, Intel Xeon).", "HSE06 levels in VASP, 4 runs (99 to 102 atoms): 116 to 157 s each on 16 vCPUs (AMD EPYC).", "r²SCAN optical spectrum in VASP, 4 runs (99 to 102 atoms): 361 to 1,024 s each on 16 vCPUs (AMD EPYC).", "r²SCAN+rVV10 elastic constants in VASP, with no result: 1,031 s on 16 vCPUs (AMD EPYC)."]}